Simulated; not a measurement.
{"formula": "CdInSbTe", "space_group": "R3m", "property": "dielectric response", "method": {"name": "r²SCAN perturbation theory for the field, and r²SCAN+rVV10 finite displacements for the vibrations, at 0 K", "program": "dft", "known_error": "In our tests against measurements, in r²SCAN, electronic permittivities of main-group and closed-shell compounds were typically 4% too high (65 crystals), and static ones under 20 were 4% off (85, mostly measured at room temperature)."}, "notes": ["In our tests on crystals that have gaps under 1.5 eV and no Pb or Bi, the electronic permittivity was up to 40% off.", "The indices and the reflectance, at normal incidence, hold well below the gap and above the vibrations, and the polarisability is by Clausius and Mossotti's relation. A single permittivity is a mean over directions, and the single index and the reflectance follow from the mean electronic permittivity. The principal indices are listed lowest first, and the birefringence is their spread.", "Tensors have x along a and y in the plane of a and b, and a Born tensor is that of the atom at its site's listed position, with a row for each direction of the field.", "The listed frequencies are harmonic, at Γ and transverse, with each degenerate set given once. Stability away from Γ wasn't calculated.", "The static permittivity is for a cell that keeps its shape, so it leaves out any part from a piezoelectric strain.", "The remaining notes are on the crystal's structure and ground state.", "The ground state's two gaps alone don't show whether spin–orbit coupling has inverted the bands.", "Without spin–orbit coupling, a narrow gap in r²SCAN+rVV10 of a compound of Sb, Te, Hg or Tl can be too wide as well as too narrow.", "With spin–orbit coupling a gap in r²SCAN+rVV10 is usually too narrow, unless the bands are inverted, so it needn't be nearer the real one than the gap without."], "caution": "Some of these results are doubtful; see the notes after them.", "structure": {"cell": {"a": 4.605, "c": 22.666}, "sites": [["Cd", "3a", 0, 0, 0], ["In", "3a", 0, 0, 0.4961], ["Sb", "3a", 0, 0, 0.123], ["Te", "3a", 0, 0, 0.6217]], "relaxed_in": "r²SCAN+rVV10", "starting_structure": "a calculated one, made by putting other elements into a structure from the Materials Project or the Crystallography Open Database and relaxing it with the learned potential PET-OMat"}, "values": {"static_permittivity": 13.6, "electronic_permittivity": 11.0, "ionic_permittivity": 2.68, "refractive_index": 3.31, "principal_refractive_indices": [3.216, 3.357, 3.357], "birefringence": 0.142, "reflectance_below_the_gap": 0.287, "electronic_polarisability_Å3_per_formula_unit": 25.5, "static_permittivity_tensor": [[13.8, 0, 0], [0, 13.8, 0], [0, 0, 13.3]], "electronic_permittivity_tensor": [[11.3, 0, 0], [0, 11.3, 0], [0, 0, 10.3]], "born_charges_e": [{"site": "Cd", "mean": 2.15, "tensor": [[2.08, 0, 0], [0, 2.08, 0], [0, 0, 2.3]]}, {"site": "In", "mean": 2.43, "tensor": [[2.42, 0, 0], [0, 2.42, 0], [0, 0, 2.46]]}, {"site": "Sb", "mean": -2.09, "tensor": [[-2.27, 0, 0], [0, -2.27, 0], [0, 0, -1.74]]}, {"site": "Te", "mean": -2.5, "tensor": [[-2.23, 0, 0], [0, -2.23, 0], [0, 0, -3.03]]}], "infrared_active_frequencies_cm-1": [29, 115, 135, 153, 163, 182], "permittivity_that_each_adds": [0.01, 0.19, 1.02, 0.19, 0.62, 0.66], "other_optical_frequencies_cm-1": [], "highest_polar_longitudinal_frequency_cm-1": 191}, "ground_state": {"method": "r²SCAN+rVV10", "program": "dft", "energy_above_hull_meV_per_atom": 17, "magnetic_order": "none"}, "notes_on_the_results": {"notes": ["The least direct gap is only 0.52 eV in r²SCAN, whose gaps are usually too narrow, so the electronic permittivity and the figures that follow from it may be too large. In our tests r²SCAN's ε∞ was 7% above measurement in GaAs, but 29% in Cu₂O, whose band edge has d states.", "Of the 2.68 that the ions add to the mean permittivity, 1.02 comes from the vibration at 135 cm⁻¹ (kinetic energy 51% Te and 49% Cd), 0.66 from that at 182 cm⁻¹ (50% In and 50% Sb) and 0.62 from that at 163 cm⁻¹ (52% Sb, 26% Cd and 19% In). The lowest vibration that adds 0.1 or more is at 115 cm⁻¹ (40% Cd, 33% Te, 15% In and 13% Sb), and adds 0.19. The polar vibrations' mean frequency, weighted by what each adds and taken over inverse squares, is 148 cm⁻¹. That leaves out those under 115 cm⁻¹, which together add only 0.01.", "The lowest optical vibration's kinetic energy is 27% Cd, 26% In, 25% Sb and 23% Te, and the highest one's 50% In and 50% Sb.", "Spin–orbit coupling may invert the bands, and these values, which leave it out, could then be far off."]}, "run_times": {"this_property": ["r²SCAN+rVV10 finite-difference Γ-point phonons with their ground state (4 atoms, 256 k-points): 78 s on 4 vCPUs (Intel Xeon 6975P-C).", "r²SCAN DFPT permittivity and Born charges with their ground state (4 atoms, 256 k-points, 256-point k-mesh for the density and further k-points of its own for the field's response): 3.6 min on 4 vCPUs (Intel Xeon Platinum 8259CL).", "Together these used 20 vCPU-minutes."]}}